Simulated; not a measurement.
{"formula": "C9H11Cl3N6Pt", "space_group": "P2_1/m", "property": "refractive index and optical absorption", "method": {"name": "r²SCAN+rVV10 by independent particles, moved to HSE06's gap, without excitons, local fields, phonons or spin–orbit coupling", "program": "dft", "known_error": "In our tests on three crystals of molecules or rare-gas atoms the refractive index was 6 to 9% too high, partly because their relaxed cells are denser than the measured ones."}, "notes": ["If p, d or f levels of Pt form a band edge, spin–orbit coupling mixes them, which can brighten a weak or forbidden transition, though not one that parity forbids, and can shrink the spread between polarisations.", "If this gap lies between the filled and the empty d levels of Pt, excitations within that shell can absorb light far below it.", "The onsets rest on HSE06's gap, which is too narrow in such crystals, and leave out excitons, which lower a real edge and so take back much of that error, or reverse it. In our two tests, that gap lay 0.3 and 0.4 eV above the measured edge of absorption.", "Coordinates of k are in the reciprocal axes of the conventional cell.", "The remaining notes are on the crystal's structure and ground state.", "In a crystal of molecules, the gap in r²SCAN+rVV10 was typically 35 to 45% narrower than by G₀W₀ in our tests."], "values": {"refractive_index_at_long_wavelengths": 1.83, "electronic_permittivity": 3.35, "refractive_index_at_589_nm": 1.87, "refractive_index_at_589_nm_by_polarisation": {"along b": 1.82, "at 13° from c": 1.85, "at 18° from a": 1.95}, "birefringence_at_long_wavelengths": 0.121, "birefringence_at_589_nm": 0.131, "abbe_number": 25, "onset_of_direct_absorption_at_1_per_μm_eV": 3.67, "onset_above_band_gap_eV": 0.03, "onset_of_direct_absorption_at_10_per_μm_eV": 4.65, "direct_absorption_at_589_nm_per_μm": 0, "efficiency_of_an_ideal_solar_cell_0.5_μm_thick_by_direct_absorption_percent": 0.6}, "structure": {"cell": {"a": 6.822, "b": 13.351, "c": 7.544, "beta": 94.51}, "sites": [["Pt", "2e", 0.1826, 0.25, 0.4889], ["C", "2e", 0.3298, 0.25, 0.8809], ["C", "2e", 0.5076, 0.25, 0.9841], ["C", "2e", 0.651, 0.25, 0.8622], ["C", "4f", 0.2737, 0.0697, 0.2562], ["C", "4f", 0.4064, 0.5481, 0.6849], ["C", "4f", 0.4313, 0.0096, 0.2162], ["N", "2e", 0.3713, 0.25, 0.7094], ["N", "2e", 0.5671, 0.25, 0.6955], ["N", "4f", 0.3382, 0.1401, 0.3729], ["N", "4f", 0.467, 0.6265, 0.5931], ["H", "2e", 0.1806, 0.25, 0.9181], ["H", "2e", 0.5297, 0.25, 0.127], ["H", "2e", 0.809, 0.25, 0.8837], ["H", "4f", 0.121, 0.0676, 0.2082], ["H", "4f", 0.2546, 0.5248, 0.6701], ["H", "4f", 0.3954, 0.6675, 0.4911], ["H", "4f", 0.4274, 0.5539, 0.1277], ["Cl", "2e", 0.9562, 0.25, 0.2388], ["Cl", "4f", -0.0004, 0.1269, 0.6152]], "relaxed_in": "r²SCAN+rVV10", "starting_structure": "a measured one from the Crystallography Open Database"}, "ground_state": {"method": "r²SCAN+rVV10", "program": "dft", "energy_above_hull_meV_per_atom": 304, "magnetic_order": "none"}, "notes_on_the_results": {"notes": ["Every transition is moved up by 0.95 eV, which makes the least direct gap 3.64 eV, as in HSE06. That is also its band gap.", "The transition across r²SCAN+rVV10's least direct gap, at the zone-boundary point k = (0, 0, 0.5), is forbidden or nearly so: its Kane energy 2|p|²/m is under 0.01 eV. The first transition at that point whose mean Kane energy is 1 eV or more lies 2.46 eV higher.", "Some polarisation reaches 1 per μm at 3.66 eV, and at 4.55 eV all of them do, a spread of 0.90 eV. The first polarisation lies along b and the last at 29° from c, 90° apart. In between, the strongest absorption falls back to 1.1 per μm, at 3.94 eV.", "Up to 11 eV, the mean ε₂, smoothed by 0.1 eV, has peaks of 1.5 at 5.0 eV, 11 at 6.7 eV and 2.9 at 8.1 eV."]}, "run_times": {"this_property": ["HSE06 single point with band energies (60 atoms, 18 k-points, bands at 7 k-points): 57 s on 32 vCPUs (Intel Xeon).", "r²SCAN+rVV10 single point with independent-particle optics (60 atoms, 36 k-points, 18-point k-mesh for the optics, 283 bands, k·p interpolation between the k-points): 89 s on 16 vCPUs (Intel Xeon).", "r²SCAN+rVV10 single point with independent-particle optics (60 atoms, 36 k-points, 1 k-point for the optics, 98 empty bands): 51 s on 16 vCPUs (Intel Xeon).", "Together these used 68 vCPU-minutes."]}}